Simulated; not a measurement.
{"formula": "Co3Au2Ga8", "space_group": "Cmmm", "property": "orbital make-up of the electronic states", "method": {"name": "r²SCAN, with Löwdin's projections of the states", "program": "our DFT code", "known_error": "In our tests on 61 crystals, our DFT code and VASP agreed within 0.05 eV on a centre and 1 point on a share nine times in ten, but another choice of orbitals often changes a share by 10 to 60% of itself, and typically moves a centre by 0.1 eV, or by 0.3 for an early metal's d and 0.7 for a metal's p."}, "notes": ["Our DFT code projects the states on free atoms' orbitals, made orthogonal by Löwdin's method, and our own script averages over energy, so counts and shares are approximate.", "A shell's centre is the mean energy of the middle 80% of its filled states, over all its element's atoms, and its marks are the means around their 10% and 90% points. Its count includes its share of the bonds, so a formally empty shell has one too.", "Energies are from the Fermi level, and states are counted down to −12 eV, or −17 for Ga 4s and Ga 4p. A shell may have gaps between its marks, so its centre is a mean and needn't be a level. Weight in a distant band can pull a mark far out, and the centre too.", "Densities of states are of both spins, and are converged to about 5%, except beside narrow peaks and in dips. Those at the Fermi level are averaged over about 0.1 eV, so beside a steep edge they take in its tail.", "The rest of the states lies in shells that aren't named, such as most elements' outer s, or in no orbital, as between the atoms. Most metals' empty p shells aren't projected on, so their neighbours' counts and shares take in part of that weight.", "These states are calculated without spin–orbit coupling, which would split Au 5d.", "The remaining notes are on the crystal's structure and ground state.", "r²SCAN puts the magnetic metals Cr, Fe and Co too low in energy beside many of their compounds, so one that has been made can seem unstable, most of all where that element is among its competing phases.", "r²SCAN can give a metal moments that are too large, or that the real one lacks, and can choose the wrong order."], "structure": {"cell": {"a": 7.969, "b": 12.633, "c": 4.003}, "sites": [["Co", "2a", 0, 0, 0], ["Co", "4h", 0.24, 0, 0.5], ["Au", "4i", 0, 0.2518, 0], ["Ga", "4j", 0, 0.1176, 0.5], ["Ga", "4j", 0, 0.3959, 0.5], ["Ga", "8p", 0.241, 0.391, 0]], "relaxed_in": "r²SCAN", "starting_structure": "a calculated one from the Alexandria database"}, "values": {"filled_shells": {"Co 3d": {"electrons_per_atom": 8.0, "centre_eV": -1.77, "lower_mark_eV": -3.7, "upper_mark_eV": -0.7}, "Au 5d": {"electrons_per_atom": 9.5, "centre_eV": -5.65, "lower_mark_eV": -7.0, "upper_mark_eV": -4.0}, "Ga 4s": {"electrons_per_atom": 1.1, "centre_eV": -7.04, "lower_mark_eV": -10.3, "upper_mark_eV": -2.5}, "Ga 4p": {"electrons_per_atom": 2.2, "centre_eV": -4.16, "lower_mark_eV": -8.9, "upper_mark_eV": -0.9}}, "states_at_the_fermi_level_per_eV_per_atom": 0.34, "mean_states_per_eV_per_atom_in_ranges_from_the_fermi_level": {"−1.5 to 0 eV": 0.77, "−0.3 to 0 eV": 0.35, "0 to 0.3 eV": 0.33, "0 to 1.5 eV": 0.35}, "shares_at_the_fermi_level_percent": {"Co 3d": 45, "Ga 4p": 36, "Ga 4s": 9, "Au 5d": 3, "the rest": 6}, "states_at_the_fermi_level_per_eV_per_atom_of_its_element": {"Co 3d": 0.67, "Au 5d": 0.074, "Ga 4s": 0.05, "Ga 4p": 0.2}}, "ground_state": {"method": "r²SCAN", "program": "our DFT code", "energy_above_hull_meV_per_atom": 40, "magnetic_order": "antiferromagnetic"}, "notes_on_the_results": {"notes": ["Within 1.5 eV of the Fermi level the density of states, per eV and atom and averaged over about 0.1 eV, is highest (1.22) at −1.35 eV. It stays above half of that from −2.78 to −0.58 eV, which reaches beyond those 1.5 eV. Within 1.5 eV of the Fermi level it is lowest (0.29) at +1.20 eV."]}, "run_times": {"this_property": ["Our DFT code, r²SCAN single point with density of states (26 atoms, 6×6×6 k-mesh, 10×10×10 k-mesh for the density of states, spin-polarised): 4.8 min on 16 vCPUs (AMD EPYC)."]}}